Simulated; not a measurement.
{"material": "amorphous Si₇₆B₂₄ oxide", "family": "silicate glasses and oxynitrides", "design": {"base": "Si", "second": "B", "second_percent": 24, "third": null, "third_percent": 0, "fourth": null, "fourth_percent": 0, "nitrogen": 0}, "nominal_atomic_percent": {"B": 8.33, "O": 65.28, "Si": 26.39}, "method": "One cell of this glass, which learned potentials quenched from the melt and DFT then relaxed. One cell's values scatter about the glass's. Springs kept the hot anions from pairing. So fast a quench leaves more disorder than a real glass has, and the composition may really crystallise or unmix. VASP then calculated the cells in r²SCAN+rVV10 at one k-point, without spin. A cell counts as relaxed if no force is over 0.15 eV/Å. A learned potential proposes how the ions follow a strain or a field, and directions in which it slides are pinned. That can leave one cell's modulus a fifth too high. The moduli are Voigt's averages, an upper bound. Neighbours are counted within 1.32 times the cation's usual distance to its three nearest anions, and their means are over the cations. The mean bond length averages each kind of bond's median. The formation energy is from the elements' crystals and molecules, whose runs had their own cutoff and k-meshes, with no correction. The electrons' responses are plain r²SCAN's. The spectrum is of independent electrons on a finer mesh, with the empty bands raised by HSE06's shift. Tauc's line is fitted where α is 30,000 to 200,000 per cm, and no gap is given where it ends well below the cells' lowest transitions. The index is at 633 nm, from ε∞ in a finite field, with that spectrum's dispersion.", "check_against_measurements": {"summary": "Against measurements on dense films and bulk glasses of oxides and oxynitrides, this method's mean error, and its root-mean-square error in a change, were: density 1% low and 5% (45 cases); Young's modulus 18% low and 21% (29 cases); index 1% high and 3% (34 cases); dielectric constant κ 3% low and 37% (76 cases); Tauc gap 13% low and 23% (31 cases, and 1 with no value). Over amorphous materials of all sorts, they were 1% high and 2% for 50 bond lengths, and 1% high and 13% for 53 coordination numbers. No formation energy or thermal conductivity was compared.", "properties": {"density": {"bar": "met", "least_change_taken_as_resolved": "12%"}, "Young's modulus": {"bar": "missed, with an error in a change of 21% (23% among films), against a bar of 11% and 64% for predicting no change", "least_change_taken_as_resolved": "26%"}, "refractive index": {"bar": "missed, with an error in a change of 4.1% among films, against a bar of 3.5% and 19% for predicting no change", "least_change_taken_as_resolved": "7%"}, "dielectric constant κ": {"bar": "missed, with an error in a change of 37% (45% among films), against a bar of 15% and 90% for predicting no change", "least_change_taken_as_resolved": "57%"}, "Tauc gap": {"bar": "missed, with an error in a change of 23%, against a bar of 9% and 39% for predicting no change", "least_change_taken_as_resolved": "26%"}, "mean bond length": {"bar": "missed, with an error in a change of 2.7% among films, against a bar of 2% and 22% for predicting no change", "least_change_taken_as_resolved": "4%"}, "mean coordination number": {"bar": "missed, with an error in a change of 13% (15% among films), against a bar of 10% and 69% for predicting no change", "least_change_taken_as_resolved": "17%"}}}, "atoms_in_the_cell": {"B": 8, "O": 64, "Si": 26}, "density_g_per_cm3": 2.217, "youngs_modulus_gpa": 62.549, "mean_coordination": 3.765, "mean_bond_length_angstrom": 1.574, "formation_energy_ev_per_atom": -2.884, "bulk_modulus_gpa": 37.228, "shear_modulus_gpa": 25.635, "failures": [], "structure_from_the_learned_potential": {"cubic_cell_side_angstrom": 11.116, "positions_angstrom": {"B": [[0.133, 3.276, 6.585], [1.585, 2.103, 0.911], [1.827, 0.743, 8.673], [7.834, 3.66, 10.595], [8.127, 10.336, 4.364], [5.25, 10.589, 1.324], [6.334, 6.142, 3.994], [9.745, 6.898, 9.167]], "O": [[7.152, 6.896, 10.52], [4.66, 10.625, 5.827], [0.211, 7.036, 1.711], [10.103, 10.417, 7.775], [8.888, 7.946, 8.9], [10.357, 3.385, 7.604], [7.912, 4.611, 0.45], [6.934, 6.752, 7.778], [5.285, 8.13, 6.197], [5.985, 0.471, 0.777], [0.552, 1.131, 8.952], [4.515, 2.548, 10.964], [2.052, 10.812, 7.8], [8.266, 2.232, 4.727], [2.682, 2.177, 4.578], [3.902, 1.744, 6.857], [3.444, 3.996, 9.008], [7.755, 3.286, 7.02], [10.243, 10.744, 10.413], [8.492, 3.89, 9.422], [6.479, 7.367, 3.418], [10.57, 6.436, 8.196], [3.772, 8.842, 8.248], [2.381, 2.045, 2.017], [1.913, 2.981, 11.019], [0.637, 6.902, 5.823], [1.308, 8.388, 3.602], [4.302, 9.543, 10.55], [6.472, 1.182, 6.489], [6.942, 9.874, 3.955], [4.558, 5.954, 7.535], [4.003, 3.914, 3.146], [9.034, 1.453, 8.703], [5.861, 9.41, 1.699], [6.018, 2.674, 2.119], [6.209, 5.909, 5.346], [1.387, 4.09, 3.265], [10.005, 7.502, 3.926], [5.134, 11.095, 8.417], [4.45, 8.933, 3.866], [2.469, 8.458, 1.198], [10.948, 3.91, 5.405], [0.506, 1.258, 0.832], [11.033, 9.389, 5.563], [3.877, 10.736, 1.523], [1.93, 5.769, 7.841], [2.882, 1.406, 9.219], [6.365, 8.946, 9.078], [10.109, 5.008, 3.09], [8.523, 10.06, 5.647], [3.288, 4.157, 6.294], [7.113, 2.526, 10.797], [2.72, 8.947, 5.947], [10.343, 0.832, 5.589], [8.724, 6.747, 1.667], [1.822, 10.459, 10.828], [1.315, 2.602, 6.793], [6.344, 5.077, 3.146], [5.9, 3.107, 4.832], [1.213, 8.305, 8.007], [10.459, 2.357, 3.377], [8.912, 0.039, 3.55], [9.689, 6.265, 10.375], [0.182, 9.722, 1.547]], "Si": [[7.303, 7.648, 9.078], [3.201, 2.767, 10.04], [3.311, 4.962, 7.701], [1.053, 8.395, 1.999], [8.894, 2.987, 8.15], [2.798, 2.632, 6.113], [10.226, 0.388, 8.962], [10.993, 3.856, 3.789], [4.915, 9.63, 9.066], [5.739, 6.672, 6.701], [2.64, 3.068, 3.229], [8.36, 6.152, 0.207], [10.01, 10.454, 6.18], [9.537, 1.37, 4.264], [0.804, 6.84, 7.44], [4.256, 9.127, 5.45], [0.354, 10.831, 0.365], [7.076, 2.493, 5.772], [2.396, 9.268, 7.517], [3.092, 9.776, 0.471], [5.94, 8.861, 3.212], [10.033, 6.554, 2.594], [5.035, 0.606, 6.924], [5.867, 2.08, 0.615], [0.207, 8.04, 4.748], [5.595, 3.66, 3.325]]}}, "structure_relaxed_by_dft": {"cubic_cell_side_angstrom": 11.129, "positions_angstrom": {"B": [[0.135, 3.268, 6.603], [1.584, 2.105, 0.911], [1.823, 0.742, 8.678], [7.849, 3.662, 10.617], [8.137, 10.354, 4.362], [5.248, 10.601, 1.325], [6.353, 6.154, 3.992], [9.763, 6.907, 9.178]], "O": [[7.173, 6.896, 10.529], [4.687, 10.629, 5.839], [0.218, 7.04, 1.726], [10.106, 10.427, 7.786], [8.903, 7.956, 8.906], [10.369, 3.376, 7.62], [7.938, 4.616, 0.46], [6.947, 6.767, 7.784], [5.278, 8.128, 6.205], [5.982, 0.474, 0.778], [0.543, 1.118, 8.956], [4.517, 2.547, 10.966], [2.053, 10.826, 7.801], [8.284, 2.232, 4.747], [2.682, 2.17, 4.584], [3.907, 1.731, 6.862], [3.436, 3.997, 9.008], [7.762, 3.298, 7.032], [10.246, 10.759, 10.431], [8.502, 3.892, 9.438], [6.498, 7.38, 3.417], [10.596, 6.446, 8.21], [3.778, 8.86, 8.261], [2.378, 2.067, 2.021], [1.911, 2.972, 11.022], [0.636, 6.915, 5.825], [1.311, 8.406, 3.609], [4.301, 9.564, 10.563], [6.483, 1.193, 6.5], [6.948, 9.894, 3.95], [4.58, 5.94, 7.535], [4.003, 3.922, 3.169], [9.036, 1.452, 8.71], [5.853, 9.417, 1.697], [6.005, 2.678, 2.121], [6.235, 5.922, 5.347], [1.387, 4.099, 3.286], [10.015, 7.531, 3.93], [5.146, 11.107, 8.428], [4.461, 8.946, 3.869], [2.469, 8.469, 1.196], [10.964, 3.904, 5.422], [0.507, 1.252, 0.846], [11.043, 9.402, 5.575], [3.871, 10.754, 1.523], [1.944, 5.781, 7.824], [2.88, 1.405, 9.224], [6.37, 8.95, 9.098], [10.124, 5.03, 3.118], [8.53, 10.079, 5.651], [3.296, 4.15, 6.295], [7.114, 2.535, 10.817], [2.726, 8.964, 5.953], [10.357, 0.832, 5.595], [8.741, 6.762, 1.673], [1.817, 10.476, 10.838], [1.324, 2.598, 6.808], [6.348, 5.086, 3.142], [5.917, 3.115, 4.832], [1.222, 8.314, 8.015], [10.47, 2.37, 3.385], [8.929, 0.045, 3.55], [9.705, 6.277, 10.392], [0.181, 9.729, 1.55]], "Si": [[7.316, 7.658, 9.088], [3.199, 2.767, 10.043], [3.32, 4.962, 7.7], [1.057, 8.406, 2.004], [8.903, 2.99, 8.164], [2.803, 2.623, 6.121], [10.226, 0.384, 8.977], [11.004, 3.866, 3.806], [4.924, 9.643, 9.082], [5.754, 6.675, 6.704], [2.639, 3.073, 3.241], [8.379, 6.159, 0.214], [10.019, 10.467, 6.19], [9.553, 1.374, 4.268], [0.81, 6.85, 7.444], [4.263, 9.137, 5.454], [0.347, 10.842, 0.369], [7.088, 2.503, 5.781], [2.402, 9.284, 7.524], [3.087, 9.792, 0.47], [5.952, 8.873, 3.212], [10.046, 6.57, 2.606], [5.05, 0.604, 6.933], [5.865, 2.083, 0.615], [0.209, 8.057, 4.754], [5.596, 3.669, 3.328]]}}, "run_times": ["melt and quench on the learned potential PET-MAD-S 1.6, 6 runs (98 atoms): 2,999 to 7,248 s each on 4 vCPUs (AMD EPYC, Intel Xeon).", "r²SCAN+rVV10 relaxation in VASP, 6 runs (98 atoms): 194 to 592 s each on 16 vCPUs (AMD EPYC, Intel Xeon).", "r²SCAN response to a field in VASP, 4 runs (98 atoms): 731 to 890 s each on 16 vCPUs (Intel Xeon).", "r²SCAN response to a field in VASP (again, by damped steps, as the Born charges had missed their sum rule), 2 runs (98 atoms): 1,344 to 1,503 s each on 16 vCPUs (AMD EPYC, Intel Xeon).", "r²SCAN+rVV10 force constants in VASP, 4 runs (98 atoms): 401 to 591 s each on 16 vCPUs (AMD EPYC, Intel Xeon).", "r²SCAN+rVV10 elastic constants in VASP, 6 runs (98 atoms): 582 to 1,104 s each on 16 vCPUs (AMD EPYC, Intel Xeon).", "HSE06 levels in VASP, 4 runs (98 atoms): 85 to 225 s each on 16 vCPUs (AMD EPYC).", "r²SCAN optical spectrum in VASP, 4 runs (98 atoms): 361 to 467 s each on 16 vCPUs (AMD EPYC, Intel Xeon)."]}